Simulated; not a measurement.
{"material": "amorphous Si₅₈Mg₃₄Ca₈ oxynitride with 24% N", "family": "silicate glasses and oxynitrides", "design": {"base": "Si", "second": "Mg", "second_percent": 34, "third": "Ca", "third_percent": 8, "fourth": null, "fourth_percent": 0, "nitrogen": 24}, "nominal_atomic_percent": {"Ca": 3.32, "Mg": 14.1, "N": 14.04, "O": 44.47, "Si": 24.06}, "method": "One cell of this glass, which learned potentials quenched from the melt and DFT then relaxed. One cell's values scatter about the glass's. Springs kept the hot anions from pairing. So fast a quench leaves more disorder than a real glass has, and the composition may really crystallise or unmix. VASP then calculated the cells in r²SCAN+rVV10 at one k-point, without spin. A cell counts as relaxed if no force is over 0.15 eV/Å. A learned potential proposes how the ions follow a strain or a field, and directions in which it slides are pinned. That can leave one cell's modulus a fifth too high. The moduli are Voigt's averages, an upper bound. Neighbours are counted within 1.32 times the cation's usual distance to its three nearest anions, and their means are over the cations. The mean bond length averages each kind of bond's median. The formation energy is from the elements' crystals and molecules, whose runs had their own cutoff and k-meshes, with no correction. The electrons' responses are plain r²SCAN's. The spectrum is of independent electrons on a finer mesh, with the empty bands raised by HSE06's shift. Tauc's line is fitted where α is 30,000 to 200,000 per cm, and no gap is given where it ends well below the cells' lowest transitions. The index is at 633 nm, from ε∞ in a finite field, with that spectrum's dispersion.", "check_against_measurements": {"summary": "Against measurements on dense films and bulk glasses of oxides and oxynitrides, this method's mean error, and its root-mean-square error in a change, were: density 1% low and 5% (45 cases); Young's modulus 18% low and 21% (29 cases); index 1% high and 3% (34 cases); dielectric constant κ 3% low and 37% (76 cases); Tauc gap 13% low and 23% (31 cases, and 1 with no value). Over amorphous materials of all sorts, they were 1% high and 2% for 50 bond lengths, and 1% high and 13% for 53 coordination numbers. No formation energy or thermal conductivity was compared.", "properties": {"density": {"bar": "met", "least_change_taken_as_resolved": "12%"}, "Young's modulus": {"bar": "missed, with an error in a change of 21% (23% among films), against a bar of 11% and 64% for predicting no change", "least_change_taken_as_resolved": "26%"}, "refractive index": {"bar": "missed, with an error in a change of 4.1% among films, against a bar of 3.5% and 19% for predicting no change", "least_change_taken_as_resolved": "7%"}, "dielectric constant κ": {"bar": "missed, with an error in a change of 37% (45% among films), against a bar of 15% and 90% for predicting no change", "least_change_taken_as_resolved": "45%"}, "Tauc gap": {"bar": "missed, with an error in a change of 23%, against a bar of 9% and 39% for predicting no change", "least_change_taken_as_resolved": "26%"}, "mean bond length": {"bar": "missed, with an error in a change of 2.7% among films, against a bar of 2% and 22% for predicting no change", "least_change_taken_as_resolved": "4%"}, "mean coordination number": {"bar": "missed, with an error in a change of 13% (15% among films), against a bar of 10% and 69% for predicting no change", "least_change_taken_as_resolved": "17%"}}}, "atoms_in_the_cell": {"Ca": 4, "Mg": 14, "N": 14, "O": 45, "Si": 24}, "density_g_per_cm3": 2.76, "youngs_modulus_gpa": 111.119, "mean_coordination": 4.476, "mean_bond_length_angstrom": 1.913, "formation_energy_ev_per_atom": -2.554, "static_dielectric_constant": 7.759, "refractive_index": 1.683, "tauc_gap_ev": 5.457, "bulk_modulus_gpa": 80.478, "shear_modulus_gpa": 43.752, "electronic_dielectric_constant": 2.78, "hse06_gap_between_levels_at_gamma_ev": 4.574, "failures": [], "structure_from_the_learned_potential": {"cubic_cell_side_angstrom": 10.811, "positions_angstrom": {"Ca": [[0.919, 0.675, 5.17], [6.602, 1.494, 0.911], [1.464, 3.969, 7.683], [5.848, 6.312, 9.445]], "Mg": [[4.894, 9.24, 2.142], [3.392, 10.097, 7.403], [0.819, 8.079, 5.212], [9.687, 4.03, 2.02], [9.471, 2.631, 6.547], [9.685, 10.425, 0.988], [4.831, 2.433, 8.921], [6.404, 9.459, 4.917], [9.561, 5.83, 7.89], [9.116, 10.049, 6.369], [1.248, 4.669, 2.498], [1.334, 9.032, 1.835], [4.467, 5.85, 1.807], [6.565, 0.788, 6.871]], "N": [[3.6, 8.981, 9.212], [7.657, 8.615, 6.445], [5.237, 2.348, 6.927], [8.005, 10.788, 10.537], [4.08, 0.935, 10.153], [8.155, 6.126, 1.958], [4.632, 2.221, 4.209], [2.886, 3.767, 5.751], [6.926, 8.41, 9.185], [0.09, 5.658, 1.103], [8.772, 10.737, 2.785], [10.135, 8.374, 2.086], [7.904, 8.241, 3.794], [9.653, 6.772, 5.733]], "O": [[7.533, 8.542, 1.106], [1.439, 1.971, 10.725], [6.803, 6.377, 5.289], [10.235, 9.451, 4.68], [3.017, 1.05, 6.237], [10.337, 0.217, 9.456], [9.518, 1.652, 4.875], [5.017, 0.422, 2.284], [5.943, 5.267, 0.527], [4.678, 9.127, 4.177], [3.817, 6.657, 0.054], [0.447, 5.725, 8.945], [1.412, 7.695, 10.587], [7.376, 0.302, 5.154], [2.1, 8.387, 3.514], [5.701, 5.002, 7.218], [5.355, 7.452, 7.277], [10.442, 4.785, 3.759], [1.985, 0.416, 8.676], [1.39, 5.978, 5.295], [0.731, 0.139, 1.627], [6.438, 2.982, 9.709], [2.478, 9.152, 5.878], [8.314, 0.537, 7.75], [2.828, 0.05, 3.801], [6.735, 3.727, 5.135], [5.518, 10.015, 7.18], [8.04, 3.551, 1.146], [6.013, 4.259, 2.728], [8.963, 2.393, 9.508], [8.166, 5.063, 9.083], [0.153, 10.201, 7.014], [2.784, 1.928, 2.147], [0.249, 1.936, 7.439], [9.671, 7.25, 10.495], [5.595, 9.791, 0.263], [10.307, 4.409, 6.493], [0.403, 2.837, 2.133], [7.277, 2.073, 3.248], [2.986, 2.967, 8.926], [4.114, 6.173, 5.331], [5.618, 7.369, 2.401], [2.971, 5.179, 3.214], [3.228, 9.236, 0.859], [7.727, 3.211, 7.413]], "Si": [[1.29, 1.66, 1.502], [6.312, 3.588, 6.675], [0.312, 6.445, 10.372], [2.877, 5.181, 4.862], [6.429, 8.698, 7.632], [4.13, 10.096, 10.377], [10.56, 5.42, 5.221], [3.848, 2.366, 5.825], [2.597, 1.595, 9.678], [3.101, 9.311, 4.397], [3.02, 7.962, 10.427], [9.655, 6.892, 1.335], [7.108, 9.334, 10.534], [9.315, 9.224, 3.332], [6.09, 3.039, 3.82], [8.794, 0.758, 9.29], [0.455, 0.483, 8.13], [7.094, 4.786, 1.499], [3.857, 1.151, 3.093], [7.213, 7.523, 2.358], [7.837, 3.504, 9.13], [8.118, 7.402, 5.353], [8.318, 0.991, 3.982], [5.46, 6.278, 6.184]]}}, "structure_relaxed_by_dft": {"cubic_cell_side_angstrom": 10.795, "positions_angstrom": {"Ca": [[0.924, 0.679, 5.169], [6.592, 1.494, 0.931], [1.46, 3.96, 7.667], [5.844, 6.317, 9.433]], "Mg": [[4.879, 9.215, 2.14], [3.399, 10.08, 7.39], [0.81, 8.077, 5.235], [9.676, 4.024, 2.008], [9.458, 2.622, 6.546], [9.677, 10.387, 0.978], [4.824, 2.443, 8.922], [6.382, 9.451, 4.925], [9.545, 5.825, 7.856], [9.101, 10.049, 6.353], [1.243, 4.666, 2.483], [1.329, 9.008, 1.832], [4.456, 5.826, 1.796], [6.561, 0.8, 6.857]], "N": [[3.607, 8.962, 9.199], [7.648, 8.609, 6.437], [5.225, 2.351, 6.924], [7.99, 10.785, 10.528], [4.076, 0.935, 10.148], [8.14, 6.117, 1.947], [4.625, 2.215, 4.21], [2.86, 3.756, 5.743], [6.914, 8.408, 9.174], [0.081, 5.643, 1.081], [8.762, 10.728, 2.772], [10.12, 8.363, 2.074], [7.886, 8.233, 3.786], [9.639, 6.764, 5.729]], "O": [[7.527, 8.537, 1.108], [1.436, 1.972, 10.705], [6.791, 6.376, 5.282], [10.213, 9.437, 4.674], [3.013, 1.041, 6.236], [10.327, 0.207, 9.446], [9.512, 1.645, 4.878], [5.019, 0.407, 2.293], [5.932, 5.249, 0.51], [4.667, 9.1, 4.169], [3.793, 6.628, 0.047], [0.446, 5.72, 8.903], [1.4, 7.686, 10.552], [7.374, 0.302, 5.146], [2.081, 8.367, 3.515], [5.691, 5.007, 7.221], [5.348, 7.454, 7.269], [10.425, 4.784, 3.744], [1.992, 0.406, 8.664], [1.385, 5.975, 5.292], [0.738, 0.128, 1.616], [6.445, 2.956, 9.703], [2.477, 9.128, 5.886], [8.305, 0.544, 7.74], [2.822, 0.044, 3.807], [6.714, 3.737, 5.134], [5.512, 10.012, 7.154], [8.031, 3.54, 1.127], [5.999, 4.249, 2.713], [8.975, 2.398, 9.491], [8.16, 5.068, 9.075], [0.155, 10.167, 7.004], [2.785, 1.916, 2.143], [0.256, 1.922, 7.424], [9.647, 7.244, 10.463], [5.586, 9.775, 0.271], [10.291, 4.393, 6.478], [0.401, 2.827, 2.13], [7.275, 2.085, 3.247], [2.977, 2.966, 8.905], [4.098, 6.164, 5.333], [5.603, 7.351, 2.38], [2.965, 5.176, 3.204], [3.221, 9.205, 0.863], [7.723, 3.22, 7.409]], "Si": [[1.291, 1.652, 1.496], [6.299, 3.59, 6.676], [0.303, 6.429, 10.339], [2.865, 5.173, 4.855], [6.424, 8.7, 7.621], [4.125, 10.077, 10.362], [10.543, 5.411, 5.21], [3.836, 2.366, 5.827], [2.597, 1.592, 9.661], [3.088, 9.282, 4.398], [3.008, 7.947, 10.401], [9.639, 6.882, 1.322], [7.099, 9.327, 10.523], [9.302, 9.213, 3.32], [6.076, 3.039, 3.819], [8.787, 0.762, 9.281], [0.464, 0.468, 8.119], [7.086, 4.779, 1.489], [3.855, 1.143, 3.1], [7.2, 7.512, 2.355], [7.837, 3.505, 9.127], [8.106, 7.4, 5.346], [8.312, 0.994, 3.971], [5.449, 6.278, 6.178]]}}, "run_times": ["melt and quench on the learned potential PET-MAD-S 1.6 (with VASP's single points, to correct its pressure), 6 runs (99 to 101 atoms): 5,185 to 7,983 s each on 4 vCPUs (AMD EPYC).", "r²SCAN+rVV10 relaxation in VASP, 6 runs (99 to 101 atoms): 225 to 579 s each on 16 vCPUs (AMD EPYC, Intel Xeon).", "r²SCAN response to a field in VASP, 4 runs (99 to 101 atoms): 899 to 1,563 s each on 16 vCPUs (AMD EPYC).", "r²SCAN+rVV10 force constants in VASP, 4 runs (99 to 101 atoms): 398 to 782 s each on 16 vCPUs (AMD EPYC, Intel Xeon).", "r²SCAN+rVV10 elastic constants in VASP, 6 runs (99 to 101 atoms): 572 to 1,198 s each on 16 vCPUs (AMD EPYC, Intel Xeon).", "HSE06 levels in VASP, 4 runs (99 to 101 atoms): 80 to 127 s each on 16 vCPUs (AMD EPYC, Intel Xeon).", "r²SCAN optical spectrum in VASP, 4 runs (99 to 101 atoms): 428 to 636 s each on 16 vCPUs (AMD EPYC, Intel Xeon)."]}